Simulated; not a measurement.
{"formula": "BaY2ZnO5", "space_group": "Pnma", "property": "Seebeck coefficient against doping and temperature", "of": {"carriers": "electrons"}, "method": {"name": "Boltzmann equation at a constant relaxation time, on r²SCAN's bands with spin–orbit coupling", "program": "The DFT code and BoltzTraP2 26.3.1", "known_error": "In our only tests with gaps over 1 eV in r²SCAN, on three oxides and TiCoSb, whose gaps reach 2.2 eV, it fell short of all 14 measured coefficients, typically by a third. Our checks add no k-points between the lines that a note describes, so a value can occasionally be off by several times what they show, above all where many bands cross near an edge, as in a supercell."}, "notes": ["Each mass is that of one parabolic band with as many electrons and the same conductivity or Seebeck coefficient.", "The values without an axis are for grains of all orientations side by side.", "While one sign of carrier conducts, the coefficient depends on how the relaxation time changes with energy, and not on its length. The second set of values has scattering in proportion to the density of states, which in doped crystals missed measurements by more, nearly always falling short, and sometimes had the wrong sign.", "The highest power factor is sought among the dopings of 10¹⁷ to 10²¹ per cm³ that give the coefficient the carriers' own sign, and leave the Fermi level within 0.5 eV of the gap.", "Doping only moves the Fermi level in the static crystal's bands, which is crude at 10²¹ per cm³. Phonon drag and polarons are left out, and whether the crystal can be so doped or so heated isn't calculated.", "The remaining notes are on the crystal's structure and ground state.", "The gap in r²SCAN is typically 20 to 30% too narrow, by our tests."], "structure": {"cell": {"a": 12.328, "b": 5.71, "c": 7.073}, "sites": [["Ba", "4c", 0.1004, 0.25, 0.0769], ["Y", "4c", 0.2079, 0.25, 0.6198], ["Y", "4c", 0.4255, 0.25, 0.8994], ["Zn", "4c", 0.3497, 0.25, 0.3087], ["O", "4c", 0.3993, 0.25, 0.5738], ["O", "8d", 0.0657, 0.5029, 0.6659], ["O", "8d", 0.2249, 0.4984, 0.358]], "relaxed_in": "r²SCAN", "starting_structure": "a measured one from the Crystallography Open Database"}, "values": {"net_doping_per_cm3": [1e+18, 1e+19, 1e+20, 1e+21], "seebeck_coefficient_microvolt_per_K": {"300 K": [-549, -354, -181, -42], "600 K": [-648, -450, -256, -79], "900 K": [-691, -492, -296, -107]}, "seebeck_coefficient_with_scattering_by_density_of_states_microvolt_per_K": {"300 K": [-460, -267, -115, -33], "600 K": [-587, -390, -208, -59], "900 K": [-646, -449, -256, -81]}, "seebeck_coefficient_by_axis_microvolt_per_K": {"a": {"300 K": [-472, -276, -106, -41], "600 K": [-578, -381, -195, -81], "900 K": [-649, -451, -260, -119]}, "b": {"300 K": [-548, -353, -178, -45], "600 K": [-647, -450, -256, -87], "900 K": [-696, -498, -302, -120]}, "c": {"300 K": [-570, -374, -195, -41], "600 K": [-656, -458, -262, -72], "900 K": [-689, -490, -292, -92]}}, "conductivity_over_relaxation_time_1e18_per_ohm_m_s": {"300 K": [0.023, 0.23, 2.2, 19], "600 K": [0.021, 0.2, 2.0, 18], "900 K": [0.019, 0.19, 1.9, 16]}, "conductivity_over_relaxation_time_by_axis_1e18_per_ohm_m_s": {"a": {"300 K": [0.0071, 0.067, 0.43, 1.4], "600 K": [0.0034, 0.033, 0.28, 1.5], "900 K": [0.0024, 0.024, 0.22, 1.5]}, "b": {"300 K": [0.033, 0.33, 3.1, 26], "600 K": [0.029, 0.29, 2.9, 25], "900 K": [0.027, 0.27, 2.7, 25]}, "c": {"300 K": [0.029, 0.29, 2.9, 28], "600 K": [0.029, 0.29, 2.9, 26], "900 K": [0.027, 0.27, 2.7, 23]}}, "fermi_level_above_the_conduction_band_bottom_eV": {"300 K": [-0.09, -0.03, 0.04, 0.21], "600 K": [-0.25, -0.13, 0.0, 0.2], "900 K": [-0.43, -0.25, -0.07, 0.18]}, "conductivity_mass_in_electron_masses": {"300 K": [1.2, 1.2, 1.3, 1.5], "600 K": [1.4, 1.4, 1.4, 1.6], "900 K": [1.5, 1.5, 1.5, 1.7]}, "seebeck_mass_in_electron_masses": {"300 K": [1.5, 1.6, 1.8, 1.4], "600 K": [1.7, 1.7, 1.7, 1.4], "900 K": [1.5, 1.5, 1.5, 1.3]}, "highest_power_factor_over_relaxation_time_1e10_W_per_m_K2_s": {"300 K": 7.8, "600 K": 17, "900 K": 23}, "doping_at_that_power_factor_per_cm3": {"300 K": 2e+20, "600 K": 3e+20, "900 K": 4e+20}, "seebeck_coefficient_at_that_power_factor_microvolt_per_K": {"300 K": -134, "600 K": -164, "900 K": -174}, "gap_of_these_bands_eV": 3.67}, "ground_state": {"method": "r²SCAN", "program": "dft", "energy_above_hull_meV_per_atom": 1, "magnetic_order": "none"}, "notes_on_the_results": {"notes": ["The bands have a gap of 3.67 eV, against a gap of 3.67 eV without spin–orbit coupling.", "The sums count the calculated bands' states within 1.2 eV of the band edges, with BoltzTraP2's limit on the Fermi function's argument (fd._FD_XMAX) set to 60. For the second set, our script finds the mean squared velocity at each energy in bins of 0.005 meV, on up to eight randomly shifted k-meshes.", "BoltzTraP2 interpolated the bands from 495 k-points that symmetry leaves distinct, and misses further points near the edges by about 1 meV. The crystal's lattice planes lie up to 12.3 Å apart, so each k-point near a band edge was put on a line of 16 across the zone, at right angles to those planes. As a check, the sums were repeated with lines of half as many, and with a Fourier series that is smoother from one line to the next, each time with other random shifts. That changes the given tables of Seebeck coefficients and conductivities by 3% or less, with a coefficient's size taken as at least 86 μV/K and at most 500."]}, "run_times": {"this_property": ["r²SCAN+SOC single point with band energies, 3 runs (36 atoms, 24 k-points): from 49 s (bands at 24 k-points) to 2.2 min (bands at 75 k-points) on 16 vCPUs (AMD EPYC), summing to 4.5 min.", "r²SCAN+SOC single point with band energies, 3 runs (36 atoms, 24 k-points): from 3.7 min to 7.5 min (both of those: bands at 128 k-points) on 16 vCPUs (Intel Xeon), summing to 18 min.", "BoltzTraP2, band interpolation and Boltzmann transport, 3 runs (36 atoms, 25 bands): from 15 s (263 irreducible k-points) to 18 s (495 irreducible k-points) on 4 vCPUs (AMD EPYC), summing to 50 s.", "Together these used 6.2 vCPU-hours."]}}